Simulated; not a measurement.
{"formula": "KW3Cl9", "space_group": "P-31m", "property": "lattice thermal conductivity", "of": {"temperature_K": 600}, "method": {"name": "the phonons' Boltzmann equation by relaxation times, with three-phonon and isotope scattering but none by spins, and wave-like tunnelling between branches, on forces from r²SCAN+U", "program": "The DFT code and phono3py 4.13, with our own scripts for the force constants", "known_error": "In our tests near 300 K, some in PBEsol, crystals that were too anharmonic for this method or had imaginary modes came out at 0.3 to 4 times the measured value."}, "notes": ["An element's sites are numbered in the order in which the structure lists them.", "The values leave out spin–orbit coupling.", "The remaining notes are on the crystal's structure and ground state.", "The gap in r²SCAN+U may be too narrow, but a U on Mo or W can also open a gap in a crystal that is really a metal.", "The magnetic orders were compared without spin–orbit coupling, which is strong on W, and can change which is lowest.", "r²SCAN+U can choose the wrong magnetic order, or give one to a crystal that really has none."], "caution": "Some of these results are doubtful; see the notes after them.", "structure": {"cell": {"a": 9.466, "c": 8.687}, "sites": [["K", "2c", "1/3", "2/3", 0], ["W", "6k", 0.1908, 0, 0.3531], ["Cl", "6j", 0.2091, 0.7909, 0.5], ["Cl", "6k", 0.2091, 0, 0.8229], ["Cl", "6k", 0.4004, 0, 0.191]], "relaxed_in": "r²SCAN+U (U = 3 eV on W)", "starting_structure": "a measured one from the Crystallography Open Database"}, "values": {"conductivity_W_per_m_K": null}, "ground_state": {"method": "r²SCAN+U", "program": "dft", "energy_above_hull_meV_per_atom": 140, "magnetic_order": "antiferromagnetic"}, "notes_on_the_results": {"notes": ["The conductivity isn't settled, since the fitted force constants give imaginary phonons, among them one of 9i cm⁻¹ at Γ, moving the atoms mostly perpendicular to c, with 53% of its kinetic energy on Cl (26% on Cl1 and 20% on Cl3), 34% on W and 13% on K, which may be the fit's error or a real instability.", "With the imaginary modes simply left out, phono3py gives 0.28 W/(m K) at 600 K, as a mean over directions, with principal values from 0.24 to 0.35. That is by relaxation times and tunnelling, and without four-phonon scattering. It may be far off, and counts as no value. In our test in DFT, five real crystals with modes of up to 110i cm⁻¹ came out at 0.3 to 1.9 times their measured conductivities.", "The forces are those of the antiferromagnetic state that was calculated, at 0 K. Its spins or orbitals then have less symmetry than the crystal, so the fit averages the force constants over their domains, and misses the harmonic forces by 8.4%. Heat that the spins carry is left out, and so is their scattering of phonons. That scattering would lower the lattice's part, above all where the spins are disordered. In our test at 300 K, MnF₂, MnO and MnTe, and NiO and Fe₂O₃ with a U, came out at 0.7 to 1.4 times their measured conductivities, but Cr₂O₃ at 3.4 times.", "In its harmonic spectrum, by frozen waves, a mode at Γ or on the zone's boundary is too soft, beside the calculation's noise, to be sure of its frequency or that it's real.", "The remaining notes are on the crystal's structure and ground state.", "Its volume ends 6% larger than in the measured structure from which it began, which is beyond the usual error.", "An estimate puts this formula's other structure higher. It rests on a stored DFT result in the DFT code's r²SCAN+U.", "The lowest calculated mixture of competing phases rests on the fitted energy of W, with which that metal's compounds are usually off by 0.1 eV for each of its atoms, and seldom by over 0.3. Alloys and other metal-rich compounds of W are left out in r²SCAN+U, and one of them might lower the mixture.", "In its magnetic order, a distortion shifts atoms by up to 0.09 Å, which is averaged out in the structure that is given.", "A U works against bonds between atoms of Mo or W, and favours moments in their place: in our tests with r²SCAN, it removed the pairs of MoO₂'s measured structure, and took the real La₂Mo₂O₇ from 9 to 67 meV per atom above the hull. Here such atoms have moments and lie near enough to bond, so those moments, the structure and any gap may be false, and the crystal may seem more stable than it is."]}, "run_times": {"this_property": ["Drawing of randomly displaced supercells: 3 s on 4 vCPUs (AMD EPYC).", "r²SCAN+U single point, 58 runs (spin-polarised): from 20 s (78 atoms, 2 k-points) to 2.0 min (130 atoms, 4 k-points) on 16 vCPUs (AMD EPYC), summing to 42 min.", "PBEsol+U single point, 2 runs (26 atoms, spin-polarised): 22 s (16 k-points) and 52 s (64 k-points) on 16 vCPUs (AMD EPYC).", "PBEsol+U relaxation (26 atoms, 16 k-points, spin-polarised, 6 steps): 33 s on 16 vCPUs (AMD EPYC).", "PBEsol+U single point with band energies, 6 runs (26 atoms, 64 k-points, spin-polarised): from 64 s (bands at 15 k-points) to 1.9 min (bands at 80 k-points) on 16 vCPUs (AMD EPYC), summing to 8.0 min.", "PBEsol+U DFPT permittivity and Born charges with their ground state (26 atoms, 3×3×3 k-mesh, further k-points of its own for the field's response, spin-polarised): 4.2 min on 16 vCPUs (AMD EPYC).", "phono3py, harmonic phonons, after a fit of force constants to given forces (26 atoms, 175 q-points): 61 s on 16 vCPUs (Intel Xeon).", "phono3py, phonon Boltzmann transport by relaxation times with three-phonon scattering, after a fit of force constants to given forces (26 atoms, 175 q-points): 1.7 min on 16 vCPUs (Intel Xeon).", "Together these used 16 vCPU-hours."]}}